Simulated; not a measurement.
{"formula": "Zn4OS3", "space_group": "P-43m", "property": "vacancy", "of": {"defect": "S vacancy", "charge": 0}, "method": {"name": "r²SCAN supercell, relaxed in a fixed cell", "program": "dft", "known_error": "In 25 pure metals the vacancy's energy was 0.3 eV from the measured one on average and up to 1.1 eV off, and five vacancies other than O's in compounds with a gap were 0.2 to 1.1 eV too low; no alloy or metallic compound was checked, and of magnetic compounds only two oxides, whose O vacancies were 0.3 and 0.9 eV too high."}, "notes": ["It is in a supercell of 64 atoms that repeats every 10.4 Å.", "In the compound the chemical potential of S is at most its element's, and wherever it is lower, the vacancy costs less by as much.", "Only the neutral defect was calculated, though in a crystal with a gap a charged one may cost less.", "The remaining notes are on the crystal's structure and ground state.", "The gap of an oxide of Zn, Cd, In or tetravalent Sn in r²SCAN is often half the real one."], "values": {"formation_energy_with_its_atom_put_in_its_element_eV": 3.62, "the_same_with_no_atom_moved_eV": 4.19, "element_as": "orthorhombic S₈ (space group Fddd)", "change_of_net_moment_muB": 0.0}, "structure": {"cell": {"a": 5.178}, "sites": [["Zn", "4e", 0.2276, 0.2276, 0.2276], ["O", "1a", 0, 0, 0], ["S", "3c", 0, 0.5, 0.5]], "relaxed_in": "r²SCAN", "starting_structure": "a calculated one from the Open Quantum Materials Database"}, "ground_state": {"method": "r²SCAN", "program": "dft", "energy_above_hull_meV_per_atom": 79, "magnetic_order": "none"}, "notes_on_the_results": {"notes": ["Relaxing moves the nearest atoms: 4 Zn by 0.33 Å inwards. The distances that shorten by 0.4 Å or more, to under 3.6 Å, are 4 Zn–Zn from 3.68 to 3.11 Å and 2 Zn–Zn from 3.99 to 3.49 Å.", "The crystal's gap in r²SCAN is 1.54 eV, and the vacancy leaves no level deep in it, and no free electrons or holes. Its filled levels lie in the valence band or near it, so any electrons that it frees lie that low, which doesn't rule out a deep donor.", "A learned potential (PET-OMat) gave DFT its first guess. It also pushed the atoms around this vacancy to look for other minima, and the lowest that it reached in that way led DFT to the same energy as another starting structure. From the undistorted crystal, DFT reached the same energy."]}, "run_times": {"this_property": ["The learned potential PET-OMat, relaxations of a supercell with a vacancy (63 atoms, 1 defect position): 30 s on 16 vCPUs (Intel Xeon).", "r²SCAN relaxation in a fixed cell, 4 runs (2×2×2 k-mesh): from 16 s (63 atoms, 4 steps) to 30 s (63 atoms, 6 steps) on 16 vCPUs (AMD EPYC), summing to 80 s.", "r²SCAN single point, 7 runs (63 atoms): from 18 s to 25 s (both of those: 2×2×2 k-mesh, spin-polarised) on 16 vCPUs (AMD EPYC), summing to 2.6 min.", "r²SCAN single point (63 atoms, 2×2×2 k-mesh): 38 s on 4 vCPUs (AMD EPYC).", "r²SCAN single point, 2 runs (8 atoms): 4 s (4×4×4 k-mesh) and 6 s (6×6×6 k-mesh) on 4 vCPUs.", "Together these used 74 vCPU-minutes.", "Its runs, timed or not, include those on the perfect crystal, but not any shared ones behind its element's energy."]}}